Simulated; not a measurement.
{"formula": "CrAlGe", "space_group": "Fdd2", "property": "altermagnetism and spin splitting", "method": {"name": "r²SCAN", "program": "The DFT code and BoltzTraP2 26.3.1", "known_error": "Its classing of a given order agreed with a second analysis for all 137 antiferromagnets in our tests, and r²SCAN overstated the largest splitting by 40% in the one metal that we set against photoemission (Yang et al., arXiv:2405.12575)."}, "notes": ["The remaining notes are on the crystal's structure and ground state.", "r²SCAN puts the magnetic metals Cr, Fe and Co too low in energy beside many of their compounds, so one that has been made can seem unstable, most of all where that element is among its competing phases.", "r²SCAN can give a metal moments that are too large, or that the real one lacks, and can choose the wrong order.", "r²SCAN's large moments on Cr made several metals' volumes over 5% too large in our tests."], "caution": "The crystal's structure or ground state is in some doubt; see the notes after the results.", "values": {"is_altermagnet": true, "largest_spin_moment_within_a_sphere_μB": 2.72, "wave_type": "d", "mean_splitting_in_the_top_1_eV_of_filled_states_eV": 0.101, "mean_splitting_in_the_bottom_1_eV_of_empty_states_eV": 0.078, "largest_splitting_in_those_filled_states_eV": 0.453, "largest_spin_polarisation_of_a_current_percent": 7, "is_clearly_below_other_sorts_of_order": null, "best_other_order_less_best_altermagnet_meV_per_magnetic_atom": 65}, "structure": {"cell": {"a": 4.772, "b": 8.831, "c": 8.377}, "sites": [["Cr", "8a", 0, 0, 0], ["Al", "8a", 0, 0, 0.3377], ["Ge", "8a", 0, 0, 0.6659]], "relaxed_in": "r²SCAN", "starting_structure": "a calculated one from the Alexandria database"}, "ground_state": {"method": "r²SCAN", "program": "dft", "energy_above_hull_meV_per_atom": 108, "magnetic_order": "antiferromagnetic"}, "notes_on_the_results": {"notes": ["In the calculated order, spins are opposed in all of the Cr–Cr pairs at 3.27 Å and in all at 4.70 Å. The real crystal's pattern can be another.", "It is an altermagnet, of d-wave type. No translation or inversion takes one spin's atoms to the other's, but a glide reflection does. So the two spins' bands are split, with a sign that changes across two surfaces through Γ. Of the orders that were searched, the best that isn't an altermagnet lies 65 meV per Cr higher. An order that alternates from cell to cell is no altermagnet. For each of the 4 distinct ways to double the cell, the one that is most like this order was also run, with no atom moved from this order's own relaxed structure. The lowest of those, which alternates across the (001) planes, lies 81 meV per Cr higher. The energy that is given for the best other order counts the lowest of the doubled cells too.", "The splittings leave out spin–orbit coupling, and are between each band and the same band of the other spin at its k-point. A mean splitting is over a mesh of 1,009 k-points that is skewed to keep off the planes where symmetry allows no splitting. The largest splitting found in the top 1 eV of the filled states is 0.45 eV, between −0.83 and −0.37 eV from the Fermi level, at a point near k = (0.71, 0.21, 0). Bands are paired in order of energy, which understates a splitting where they cross. By BoltzTraP2, at 300 K and with one relaxation time for both spins, a current is polarised by up to 7%, one way along [2 1 0] and the other way along [2 −1 0]. Here k is in the reciprocal axes of the conventional cell.", "The remaining notes are on the crystal's structure and ground state.", "Another structure of this formula, one built by analogy with a form of MnAlGe, in space group P4/nmm, lies 50 meV per atom below the crystal."]}, "run_times": {"this_property": ["r²SCAN single point with band energies (6 atoms, 960 k-points, bands at 504 k-points, spin-polarised): 28 s on 16 vCPUs (AMD EPYC).", "BoltzTraP2, band interpolation and Boltzmann transport for one spin (6 atoms, 3 bands, 687 irreducible k-points): 5 s on 16 vCPUs (AMD EPYC).", "r²SCAN single point (6 atoms, 8×8×8 k-mesh, spin-polarised): 26 s on 4 vCPUs (AMD EPYC).", "r²SCAN single point, 4 runs (12 atoms, 256 k-points, spin-polarised): 17 to 21 s each on 16 vCPUs (AMD EPYC), summing to 75 s.", "Together these used 31 vCPU-minutes."]}}